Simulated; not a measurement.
{"formula": "TaCo3", "space_group": "Pm-3m", "property": "magnetic moments under pressure", "method": {"name": "r²SCAN, from cells of slightly less and more volume with the shape and atoms relaxed, at 0 K", "program": "dft", "known_error": "In our tests of r²SCAN on three strongly magnetic metals, the net moment's fall with pressure was within 12% of the measured one in two of them, but three times too small in YFe₂, and in 29 crystals whose d ln m/d ln V was 1 or more, another meta-GGA found no magnetic order in half, and typically differed by a factor of two in the rest."}, "notes": ["The values leave out spin–orbit coupling.", "The remaining notes are on the crystal's structure and ground state.", "A real form can lie above another if it is made at high pressure or temperature. DFT can also misrank two forms, as r²SCAN puts rutile above anatase, and hcp Co above bcc.", "r²SCAN puts the magnetic metals Cr, Fe and Co too low in energy beside many of their compounds, so one that has been made can seem unstable, most of all where that element is among its competing phases.", "r²SCAN can give a metal moments that are too large, or that the real one lacks, and can choose the wrong order."], "caution": "The crystal's structure or ground state is in some doubt; see the notes after the results.", "values": {"log_moment_slope_with_log_volume": 1.3, "hydrostatic_bulk_modulus_GPa": 252}, "structure": {"cell": {"a": 3.619}, "sites": [["Ta", "1a", 0, 0, 0], ["Co", "3c", 0, 0.5, 0.5]], "relaxed_in": "r²SCAN", "starting_structure": "a measured one from the Crystallography Open Database"}, "ground_state": {"method": "r²SCAN", "program": "dft", "energy_above_hull_meV_per_atom": 28, "magnetic_order": "ferromagnetic"}, "notes_on_the_results": {"notes": ["With 2% less and more volume (steps of 0.02 in ln V), and the shape and atoms relaxed, in the same magnetic order, the pressure changes by +5.27 and −4.81 GPa, which is a bulk modulus of 252 GPa.", "The integral of the spin density's size, which is 0.84 μB per atom, changes by −2.52% when squeezed and by +2.66% when stretched, so d ln m/d ln V is 1.30. The net moment changes by −0.007 and +0.007 μB per formula unit.", "The remaining notes are on the crystal's structure and ground state.", "Another structure of this formula, a measured one (COD 1538487) in space group R-3m, lies 7 meV per atom below the crystal."]}, "run_times": {"this_property": ["r²SCAN relaxation in a fixed cell, 3 runs (4 atoms, 4,394 k-points, spin-polarised, 1 step): 9 to 10 s each on 16 vCPUs (AMD EPYC), summing to 28 s."]}}